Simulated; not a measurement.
{"formula": "Zr3NiPdAuZn3", "space_group": "P-6", "property": "Mössbauer parameters", "of": {"nucleus": "197Au"}, "method": {"name": "r²SCAN", "program": "dft", "known_error": "Those of linear gold(I) were 11 to 38% too small, and those of square-planar gold(III) up to 1.9 mm/s off, most of all where the measured one is near zero."}, "notes": ["Spin–orbit coupling is left out, which can move the gradients at and beside Au. In our tests it moved some heavy elements' by next to nothing, and Bi's in Bi₂Se₃ by over half.", "The line was fitted to shifts from −1.47 to +2.45 mm/s, so one outside that range may be further off."], "values": {"sites": {"Au": {"isomer_shift_mm_per_s": null, "quadrupole_splitting_mm_per_s": 1.75, "Vzz_1e21_V_per_m2": 16.5, "asymmetry": 0, "Vzz_axis": "along c"}}}, "structure": {"cell": {"a": 7.133, "c": 3.46}, "sites": [["Zr", "3j", 0.0662, 0.3199, 0], ["Ni", "1b", 0, 0, 0.5], ["Pd", "1d", "1/3", "2/3", 0.5], ["Au", "1e", "2/3", "1/3", 0], ["Zn", "3k", 0.3886, 0.3282, 0.5]], "relaxed_in": "r²SCAN", "starting_structure": "a calculated one from the Open Quantum Materials Database"}, "ground_state": {"method": "r²SCAN", "program": "dft", "energy_above_hull_meV_per_atom": 8, "magnetic_order": "none"}, "notes_on_the_results": {"notes": ["The parameters are for atoms at rest. Velocities are for the γ ray of 77.3 keV. The splitting has the sign of eQVzz, for the ground level's tabulated quadrupole moment Q of +547 mb (Stone, IAEA, INDC(NDS)-0833, 2021).", "At Au the isomer shift comes out as +5.21 mm/s.", "By Löwdin's projections in the DFT code, Au's d orbitals hold 9.64 electrons, and dxy + dx²−y² − (dxz + dyz)/2 − dz² is −0.06, with z along the axis of Vzz. These counts move charge from anions to cations, so they compare only between sites with like neighbours, and to about 0.03 electron. A positive imbalance makes Vzz more positive, but uneven p orbitals, which aren't counted, often outweigh it.", "The isomer shift is against a source in Pt, from the density at the nucleus by a straight line that is fitted to the measured shifts of 12 sites. It misses those by nearly a fifth of their range, so the shift isn't given as a value."]}, "run_times": {"this_property": ["r²SCAN single point with electric field gradients (9 atoms, 3,456 k-points): 4.8 min on 4 vCPUs (Intel Xeon).", "r²SCAN single point with electric field gradients on a coarser k-mesh as a check (9 atoms, 1,458 k-points): 86 s on 4 vCPUs (Intel Xeon).", "r²SCAN single point (9 atoms, 686 k-points): 74 s on 4 vCPUs (Intel Xeon).", "Together these used 30 vCPU-minutes."]}}